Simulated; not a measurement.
{"formula": "C26H18Mn4N20O10", "space_group": "P-1", "property": "orbital make-up of the electronic states", "method": {"name": "r²SCAN+rVV10, with Löwdin's projections of the states", "program": "our DFT code", "known_error": "In our tests on 61 crystals, our DFT code and VASP agreed within 0.05 eV on a centre and 1 point on a share nine times in ten, but another choice of orbitals often changes a share by 10 to 60% of itself, and typically moves a centre by 0.1 eV, or by 0.3 for an early metal's d and 0.7 for a metal's p."}, "notes": ["Our DFT code projects the states on free atoms' orbitals, made orthogonal by Löwdin's method, and our own script averages over energy, so counts and shares are approximate.", "A shell's centre is the mean energy of the middle 80% of its filled states, over all its element's atoms, and its marks are the means around their 10% and 90% points. Its count includes its share of the bonds, so a formally empty shell has one too.", "Energies are from the Fermi level, and states are counted down to −12 eV. A shell may have gaps between its marks, so its centre is a mean and needn't be a level. Weight in a distant band can pull a mark far out, and the centre too.", "Densities of states are of both spins, and are converged to about 5%, except beside narrow peaks and in dips. Those at the Fermi level are averaged over about 0.1 eV, so beside a steep edge they take in its tail.", "The rest of the states lies in shells that aren't named, such as most elements' outer s, or in no orbital, as between the atoms. Most metals' empty p shells aren't projected on, so their neighbours' counts and shares take in part of that weight.", "The remaining notes are on the crystal's structure and ground state.", "r²SCAN makes azides too stable beside N₂. So an azide can seem stable though the real one would release energy by giving off N₂.", "Without a U, r²SCAN+rVV10 can turn an insulating salt or complex with moments into a metal.", "r²SCAN+rVV10 can give a metal moments that are too large, or that the real one lacks, and can choose the wrong order."], "caution": "Some of these results are doubtful; see the notes after them.", "structure": {"cell": {"a": 8.005, "b": 10.018, "c": 10.733, "alpha": 102.69, "beta": 97.82, "gamma": 104.32}, "sites": [["Mn", "1a", 0, 0, 0], ["Mn", "1e", 0.5, 0.5, 0], ["Mn", "2i", 0.1559, 0.6728, 0.8654], ["C", "2i", 0.0328, 0.8218, 0.421], ["C", "2i", 0.0643, 0.9601, 0.5021], ["C", "2i", 0.1171, 0.2134, 0.2719], ["C", "2i", 0.1563, 0.7488, 0.4279], ["C", "2i", 0.2285, 0.0183, 0.5879], ["C", "2i", 0.2655, 0.3731, 0.4953], ["C", "2i", 0.2701, 0.2723, 0.3849], ["C", "2i", 0.35, 0.944, 0.5888], ["C", "2i", 0.3849, 0.5144, 0.7269], ["C", "2i", 0.4002, 0.4146, 0.6053], ["C", "2i", 0.4138, 0.2182, 0.3816], ["C", "2i", 0.4527, 0.7411, 0.5085], ["C", "2i", 0.4589, 0.6436, 0.3958], ["O", "2i", -0.0129, 0.2619, 0.2764], ["O", "2i", 0.1293, 0.1131, 0.1819], ["O", "2i", 0.2406, 0.5444, 0.7234], ["O", "2i", 0.3914, 0.8489, 0.8722], ["O", "2i", 0.4879, 0.4411, 0.1764], ["N", "2i", 0.0894, 0.4974, 0.1525], ["N", "2i", 0.0947, 0.8229, 0.0295], ["N", "2i", 0.1794, 0.5375, 0.0841], ["N", "2i", 0.1987, 0.8461, 0.1294], ["N", "2i", 0.2615, 0.083, 0.9421], ["N", "2i", 0.2737, 0.5819, 0.0171], ["N", "2i", 0.2904, 0.1905, 0.9096], ["N", "2i", 0.2991, 0.8647, 0.2234], ["N", "2i", 0.3152, 0.8097, 0.5099], ["N", "2i", 0.3175, 0.296, 0.8769], ["H", "2i", 0.0879, 0.2324, 0.6503], ["H", "2i", 0.1321, 0.6417, 0.3674], ["H", "2i", 0.1548, 0.4167, 0.4974], ["H", "2i", 0.267, 0.1248, 0.6529], ["H", "2i", 0.3597, 0.6144, 0.3078], ["H", "2i", 0.361, 0.9393, 0.8946], ["H", "2i", 0.4175, 0.1448, 0.2926], ["H", "2i", 0.4794, 0.9909, 0.6499], ["H", "2i", 0.5083, 0.8644, 0.923]], "relaxed_in": "r²SCAN+rVV10", "starting_structure": "a measured one from the Crystallography Open Database"}, "values": {"filled_shells": {"Mn 3d": {"electrons_per_atom": 5.2, "centre_eV": -2.34, "lower_mark_eV": -5.4, "upper_mark_eV": -0.4}, "C 2p": {"electrons_per_atom": 2.4, "centre_eV": -6.44, "lower_mark_eV": -9.7, "upper_mark_eV": -2.9}, "O 2p": {"electrons_per_atom": 4.8, "centre_eV": -5.15, "lower_mark_eV": -9.1, "upper_mark_eV": -2.4}, "N 2p": {"electrons_per_atom": 3.2, "centre_eV": -6.11, "lower_mark_eV": -9.0, "upper_mark_eV": -1.9}, "H 1s": {"electrons_per_atom": 0.6, "centre_eV": -7.74, "lower_mark_eV": -10.1, "upper_mark_eV": -5.3}}, "states_at_the_fermi_level_per_eV_per_atom": 0.12, "mean_states_per_eV_per_atom_in_ranges_from_the_fermi_level": {"−1.5 to 0 eV": 0.076, "−0.3 to 0 eV": 0.13, "0 to 0.3 eV": 0.083, "0 to 1.5 eV": 0.024}, "shares_at_the_fermi_level_percent": {"C 2p": 33, "Mn 3d": 30, "N 2p": 25, "O 2p": 8, "the rest": 4}, "states_at_the_fermi_level_per_eV_per_atom_of_its_element": {"Mn 3d": 0.72, "C 2p": 0.12, "O 2p": 0.082, "N 2p": 0.12, "H 1s": 0.0}}, "ground_state": {"method": "r²SCAN+rVV10", "program": "our DFT code", "energy_above_hull_meV_per_atom": 299, "magnetic_order": "ferrimagnetic", "kind_of_order_is_decided_in_this_method": false}, "notes_on_the_results": {"notes": ["What a shell has below the lowest energy that is counted, as in the 2s bands of N, O and F, is left out, so its count can be short. That limit may run through a band here, so the marks and centres of H 1s may depend on it.", "Within 1.5 eV of the Fermi level the density of states, per eV and atom and averaged over about 0.1 eV, is highest (0.21) at −0.30 eV. It stays above half of that from −0.72 to −0.23 eV. Unaveraged, it is under 0.002, as in a gap or a very light band, from about +0.34 to +1.39 eV.", "The remaining notes are on the crystal's structure and ground state.", "The magnetic order is undecided, since the lowest states are too close to rank with confidence.", "The ground state's Fermi level lies about 0.7 eV above a gap of about 0.7 eV, with 8 electrons between them for every 78 atoms, and about 0.3 eV below a gap of about 1.1 eV, with 2 holes between them for every 78 atoms."]}, "run_times": {"this_property": ["Our DFT code, r²SCAN+rVV10 single point with density of states (78 atoms, 80 k-points, 441-point k-mesh for the density of states, spin-polarised): 44 min on 16 vCPUs (AMD EPYC)."]}}